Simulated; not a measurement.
{"kind": "the pinning of a ferroelectric domain wall by a point defect", "material": "Hf₀.₅Zr₀.₅O₂ (ordered, in planes that alternate along c)", "phase": "the polar orthorhombic phase (Pca2₁), with its long axis a, its polar and spacer layers of oxygen stacked along b, and its polar axis c. Its non-polar parent is taken as the cubic fluorite", "condition": "on its own relaxed lattice", "wall": "180° wall on (010), with the tetragonal pattern reversed and the polar layers in register, which is locally Pbca", "domains": "B is A under the operation (a,b,−c) about a cation's site of the cubic fluorite. The tetragonal pattern is the oxygen columns' alternating shift along a.", "route": "As the wall moves, the threefold oxygens pass through the cations' plane, into the next tetrahedron along c. A layer that is half switched shears towards the monoclinic phase, and isn't counted as a form of this wall.", "defect": "Fe in place of Hf, with a charge of −1", "site": "at (0, 0, 0) of the non-polar parent's cell", "method": "Plane-wave PAW DFT at 0 K, with no applied field and no zero-point energy, in our DFT code, whose builds are named with the runs below. The main method is r²SCAN+rVV10, on whose forces the structures were relaxed. The periodic cell has 168 sites and two walls, and is 35 Å long. Its vectors are held at the clean cell's, midway through a step. The defect repeats every 7.3 Å along the wall, one to 53 Å², and every energy is for that area. A uniform background balances its charge, with no correction. Its images make a charged sheet, whose field can attract a wall that is more polarisable than a domain. One wall was put at 4 places, 5.0 Å apart. At each, the defect began on its own site, wherever the switching had carried that, and its diffusion wasn't searched. Deep in a domain the defect lies 11.3 Å or more from either wall. Each time DFT relaxed it, the learned potential PET-MAD then relaxed 11 shaken copies, and DFT tried the lowest other forms that it found, and those from the wall's other places, if any. PET-MAD also relaxed up to 10 starts each time with one nearby oxygen moved by about 1 Å. DFT tried up to three low forms from those, and any like forms from the other places, short of a hop, which lowered none of the structures. A wall's stated distance leaves out any slide or lean of under a fifth of a step. At its lowest place, the host's moves and any empty site count from a clean cell whose wall lies only about there, which can shift them by 0.1 Å or more. A climbing elastic band joins each place to the next. It began on the clean wall's path, and on another too where PET-MAD found a lower one from other orders of the moving rows. The values in r²SCAN, PBEsol, LDA and HSE06 are single points on the main method's structures, stretched to each one's own lattice, which tend to agree better than separate relaxations would. Our DFT code's energies are on a shifted 2×2×1 k-mesh, at a cutoff of 540 eV (510 in HSE06). Its search for lower electronic states was on for each of those points, and the defect's were spin-polarised.", "numerical_checks": "For 55 cases in AlN, GaN and ZnO, a cell of 1.5 or 2 times the area, with longer columns, changed 54 bindings by 0.012 eV on average (7% of their mean size, and 0.15 eV at most, though some under 0.04 eV rose by half or more), and one by 0.22 eV, or 46% (GaN's N vacancy with a charge of +3, which took another form in the wider cell). But the barrier through the defect, less the clean wall's, fell in 46 of the 47 that have one, on average by about 100% of its mean size, and in nine enough to change its sign. For three defects in PbTiO₃, at 2.25 times the area, those two changes were 27% and 87%. For six at HfO₂'s Pbca wall, at twice the area, they were 7% and 104%, and for a charged vacancy the second changed sign. At another of HfO₂'s (010) walls three bindings fell by 8 to 38%, most for a charged vacancy that had held the wall partway through a step. So barriers, and such bindings, hold only for the cell that is named. Other walls of fluorites, and the niobates, hadn't been compared so. In 16 cases VASP's bindings on the same structures differed by 4% on average. Three times as many shaken copies changed none of 15 defects in AlN, HfO₂ and PbTiO₃ by over 1 meV, but shakes can miss a lower form altogether. Only fluorites can have had such starts, and the method says if they did. ", "series": ["The 180° wall on (010), with the tetragonal pattern reversed and the polar layers in register, which is locally Pbca, moving so that the threefold oxygens pass through the cations' plane, into the next tetrahedron along c, in Hf₀.₅Zr₀.₅O₂ (ordered, in planes that alternate along c), on its own relaxed lattice, with a defect at (0, 0, 0) of the non-polar parent's cell, in a supercell of 168 sites, changing the defect", "The 180° wall on (010), with the tetragonal pattern reversed and the polar layers in register, which is locally Pbca, moving so that the threefold oxygens pass through the cations' plane, into the next tetrahedron along c, with Fe in place of a cation, with a charge of −1, at (0, 0, 0) of the non-polar parent's cell, in a supercell of 168 sites, changing the crystal"], "lab_check": "No measured wall energy, barrier or binding energy was found for HfO₂ or ZrO₂, so these values are unchecked. Of the first twelve 180° walls calculated in Hf₀.₅Zr₀.₅O₂, the main method's lowest is the one that is locally Pbca, which is the one that has been imaged (PMC8814215). That is a weak test, since earlier calculations agree. A preprint's line scans find more La at two of HfO₂'s walls than in the domains (arXiv:2603.15041), and our mark, set beforehand, was that La paired with a vacancy binds by over 0.05 eV at more than half of the walls. It does so at four of the six that were calculated, one of them by only 0.07 eV, and the other two give no binding, since the vacancy hops. That too is weak, as it tests only a sign, and our rule for telling a hop was settled after those runs.", "frame": "The wall lies in the xy plane, with the domain A above it and B below, and a step moves it upwards, so that B grows. From the non-polar parent, A's cations are shifted against its anions towards +x, and B's towards −x, and at a 90° wall both towards +z as well. A row is a line of atoms along x.", "meanings": "The binding energy is how far the lowest of the wall's places lies below the defect deep in the domain that it prefers. It's about zero or negative for a defect that repels the wall. The highest climb is the largest rise from any place to a later one as the wall passes, where steps beyond those calculated are taken to have the clean barrier.", "binding_energy_eV": {"r²SCAN+rVV10": 0.004, "r²SCAN": 0.004, "PBEsol": 0.003, "LDA": 0.002, "HSE06": 0.003}, "energy_deep_in_B_less_that_deep_in_A_eV": {"r²SCAN+rVV10": 0.0, "r²SCAN": 0.0, "PBEsol": 0.0, "LDA": 0.001, "HSE06": 0.0}, "clean_wall's_barrier_eV": {"r²SCAN+rVV10": 0.743, "r²SCAN": 0.774, "PBEsol": 0.729, "LDA": 0.766, "HSE06": 0.849}, "barrier_of_the_step_through_the_defect_upwards_and_downwards_eV": {"r²SCAN+rVV10": [0.799, 0.762], "r²SCAN": [0.846, 0.801], "PBEsol": [0.775, 0.749], "LDA": [0.79, 0.772], "HSE06": [0.933, 0.878]}, "highest_climb_to_pass_the_defect_upwards_and_downwards_eV": {"r²SCAN+rVV10": [0.81, 0.807], "r²SCAN": [0.854, 0.85], "PBEsol": [0.79, 0.788], "LDA": [0.812, 0.811], "HSE06": [0.945, 0.941]}, "agreement": "Every method puts the defect's binding energy to the wall within 0.02 of zero. The methods agree on the sign of the barrier of the step through the defect, as the mean of its two directions, less the clean wall's, and span 74% of the largest value. The methods agree on the sign of the highest climb to pass the defect, in the harder direction, less the clean wall's barrier, and span 52% of the largest value.", "as_the_wall_passes": {"states": ["defect deep in A", "wall 8.8 Å below the defect", "top of band 1", "wall 3.8 Å below the defect", "top of band 2", "wall 1.2 Å above the defect", "top of band 3", "wall 6.3 Å above the defect", "defect deep in B"], "energies_eV": {"r²SCAN+rVV10": [0.0, -0.001, 0.781, -0.004, 0.795, 0.033, 0.806, -0.001, 0.0], "r²SCAN": [0.0, -0.001, 0.815, -0.004, 0.842, 0.041, 0.85, 0.0, 0.0], "PBEsol": [0.0, 0.0, 0.766, -0.003, 0.772, 0.024, 0.786, -0.001, 0.0], "LDA": [0.0, 0.001, 0.802, -0.002, 0.788, 0.015, 0.81, -0.002, 0.001], "HSE06": [0.0, -0.001, 0.898, -0.004, 0.93, 0.052, 0.941, 0.001, 0.0]}}, "in_r²SCAN+rVV10": {"clean_wall_energy_mJ_per_m2": -31, "single_domain": {"lattice_Å": {"a": 5.251, "b": 5.039, "c": 5.063}, "change_of_polarisation_as_the_wall_passes_by_Berry_phases_µC_per_cm2": 134.4}, "deep_in_A": {"Fe in place of Hf": {"distances_to_the_nearest_counter_ions_Å": [1.96, 2.05, 2.07, 2.09, 2.19, 2.22, 2.47, 3.3], "Bader_charge": 1.89, "moment_µB": 4.13}, "furthest_move_of_a_host_atom": "O, by 0.14 Å"}, "deep_in_B": {"Fe in place of Hf": {"distances_to_the_nearest_counter_ions_Å": [1.96, 2.05, 2.07, 2.09, 2.19, 2.22, 2.47, 3.3], "Bader_charge": 1.89, "moment_µB": 4.13}, "furthest_move_of_a_host_atom": "O, by 0.13 Å"}, "at_the_lowest_of_the_wall's_places": {"Fe in place of Hf": {"distances_to_the_nearest_counter_ions_Å": [1.97, 2.05, 2.06, 2.09, 2.21, 2.21, 2.47, 3.34], "Bader_charge": 1.89, "moment_µB": 4.13}, "furthest_move_of_a_host_atom": "O, by 0.13 Å"}}, "from_the_last_filled_level_to_the_first_empty_one_on_the_k-mesh_deep_in_A_deep_in_B_and_at_the_lowest_place_eV": {"about": "The charged sheet bends the bands across this cell, which can narrow these by 1 eV or more, and in a squat cell its images can widen them. So they're neither the crystal's gap nor a lone defect's level.", "r²SCAN+rVV10": [2.25, 2.25, 2.22], "HSE06": [4.1, 4.1, 4.08], "with_the_walls_and_no_defect": {"r²SCAN+rVV10": 4.6, "HSE06": 5.72}}, "structure_in_r²SCAN+rVV10": {"about": "The atoms within 3.9 Å of the defect at the lowest of the wall's places, in Å from it.", "atoms": ["Fe 0.000 0.000 0.000", "O 0.712 -0.906 -1.592", "O 0.720 1.699 -0.895", "O -1.822 0.412 -0.871", "O -1.114 -1.460 1.002", "O 1.339 1.001 1.442", "O -1.177 1.170 1.461", "O 1.416 -1.691 1.110", "Zr -2.431 2.223 0.098", "O -1.825 -2.227 -1.694", "Zr -2.384 -0.404 2.365", "Zr 2.606 2.200 0.084", "O 3.309 0.420 -0.875", "Hf 0.112 2.548 2.380", "Zr 2.595 -0.402 2.368", "Hf 0.106 -2.677 2.370", "Zr -2.452 -0.401 -2.587", "O 0.780 -0.954 3.432", "Hf 0.076 2.571 -2.588", "Zr 2.589 -0.396 -2.566", "Hf 0.071 -2.650 -2.564", "O 0.732 -3.546 -0.886", "O -1.154 1.038 -3.554"]}, "run_times": ["r²SCAN+rVV10 relaxation of the unit cell in our DFT code, with starts or steps proposed by the learned potential PET-MAD, and its Berry phases (12 atoms): 55 s on 8 vCPUs (AMD EPYC).", "r²SCAN+rVV10 relaxations and elastic bands of a clean wall in our DFT code, with starts or steps proposed by the learned potential PET-MAD (84 atoms): 2,424 s on 8 vCPUs (AMD EPYC).", "r²SCAN+rVV10 single points in our DFT code, with a search for lower electronic states (84 atoms): 437 s on 8 vCPUs (AMD EPYC).", "r²SCAN+rVV10 relaxations and elastic bands of the clean wall in the defect's cell, in our DFT code, with starts or steps proposed by the learned potential PET-MAD (168 atoms): 4,238 s on 32 vCPUs (AMD EPYC).", "r²SCAN+rVV10 relaxations of the defect with the wall at one place, in our DFT code, with starts or steps proposed by the learned potential PET-MAD, 6 runs (168 atoms): 244 to 737 s each on 32 vCPUs (Intel Xeon).", "r²SCAN+rVV10 relaxations in our DFT code, where the defect's forms at the wall's places differed, from each other's: 20 s on 32 vCPUs (Intel Xeon).", "a search by the learned potential PET-MAD for forms of the defect with one anion moved far, and r²SCAN+rVV10 relaxations in our DFT code of any low ones, 6 runs (168 atoms): 54 to 621 s each on 32 vCPUs (Intel Xeon).", "r²SCAN+rVV10 elastic bands of one step of the wall, in our DFT code, with starts or steps proposed by the learned potential PET-MAD, 3 runs (168 atoms): 1,156 to 1,972 s each on 32 vCPUs (Intel Xeon).", "r²SCAN+rVV10 single points in our DFT code, with a search for lower electronic states, 2 runs (168 atoms): 663 to 1,553 s each on 32 vCPUs (AMD EPYC, AMD EPYC 9755).", "r²SCAN relaxation of the unit cell in our DFT code, with starts or steps proposed by the learned potential PET-MAD, and its Berry phases (12 atoms): 61 s on 8 vCPUs (AMD EPYC).", "r²SCAN single points in our DFT code, with a search for lower electronic states, 2 runs (168 atoms): 462 to 2,917 s each on 32 vCPUs (AMD EPYC, Intel Xeon).", "PBEsol relaxation of the unit cell in our DFT code, with starts or steps proposed by the learned potential PET-MAD, and its Berry phases (12 atoms): 62 s on 8 vCPUs (AMD EPYC).", "PBEsol single points in our DFT code, with a search for lower electronic states, 2 runs (168 atoms): 166 to 2,406 s each on 32 vCPUs (AMD EPYC 9755, Intel Xeon).", "LDA relaxation of the unit cell in our DFT code, with starts or steps proposed by the learned potential PET-MAD, and its Berry phases (12 atoms): 55 s on 8 vCPUs (AMD EPYC).", "LDA single points in our DFT code, with a search for lower electronic states, 2 runs (168 atoms): 110 to 2,062 s each on 32 vCPUs (AMD EPYC, Intel Xeon).", "HSE06 relaxation of the unit cell in our DFT code, with starts or steps proposed by the learned potential PET-MAD (12 atoms): 60 s on 8 vCPUs (AMD EPYC).", "HSE06 single points in our DFT code, with a search for lower electronic states (168 atoms): 3,294 s on 60 vCPUs (Intel Xeon).", "HSE06 single points in our DFT code, with a search for lower electronic states (168 atoms): 453 s on one H100."]}